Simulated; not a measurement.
{"formula": "Mn3O4(OH)2", "space_group": "C2/m", "property": "orbital make-up of the electronic states", "method": {"name": "r²SCAN+U (U = 1.7 eV on Mn), with Löwdin's projections of the states", "program": "our DFT code", "known_error": "In our tests on eleven compounds of Cr to Ni, VASP's U, which acts on other orbitals than our DFT code's, gave the d states 1 to 9 points more of the valence edge, in one made the lowest empty state another band's, and moved the d states' centre up by up to 0.4 eV and the anion's p down by up to 0.6 in the five where those were compared, while another choice of orbitals often changes a share by 10 to 60% of itself."}, "notes": ["Our DFT code projects the states on free atoms' orbitals, made orthogonal by Löwdin's method, and our own script averages over energy, so counts and shares are approximate.", "A shell's centre is the mean energy of the middle 80% of its filled states, over all its element's atoms, and its marks are the means around their 10% and 90% points. Its count includes its share of the bonds, so a formally empty shell has one too.", "What a shell has below the lowest energy that is counted, as in the 2s bands of N, O and F, is left out, so its count can be short.", "Energies are from the valence-band top, and states are counted down to −12 eV. A shell may have gaps between its marks, so its centre is a mean and needn't be a level. Weight in a distant band can pull a mark far out, and the centre too.", "The U lowers the filled states of the shell that it acts on and raises the empty ones, so these figures depend on its size.", "The shares of the highest filled and the lowest empty state are means over any states that are degenerate with them. Those within 0.3 eV can differ, since a flatter band nearby can outweigh that state.", "The rest of the states lies in shells that aren't named, such as most elements' outer s, or in no orbital, as between the atoms. Most metals' empty p shells aren't projected on, so their neighbours' counts and shares take in part of that weight.", "The remaining notes are on the crystal's structure and ground state.", "In our tests on oxides, the gap in r²SCAN with a U missed measured ones by 0.5 eV on average, and was about as often too wide as too narrow.", "r²SCAN+U can choose the wrong magnetic order, or give one to a crystal that really has none."], "caution": "The crystal's structure or ground state is in some doubt; see the notes after the results.", "values": {"filled_shells": {"Mn 3d": {"electrons_per_atom": 4.9, "centre_eV": -3.91, "lower_mark_eV": -6.2, "upper_mark_eV": -1.2}, "O 2p": {"electrons_per_atom": 5.0, "centre_eV": -3.83, "lower_mark_eV": -6.8, "upper_mark_eV": -1.2}, "H 1s": {"electrons_per_atom": 0.3, "centre_eV": -7.33, "lower_mark_eV": -8.3, "upper_mark_eV": -4.2}}, "shares_within_0.3_eV_of_the_valence_band_top_percent": {"O 2p": 53, "Mn 3d": 43, "the rest": 4}, "shares_within_0.3_eV_of_the_conduction_band_bottom_percent": {"Mn 3d": 64, "O 2p": 29, "the rest": 7}, "shares_of_the_highest_filled_state_percent": {"O 2p": 53, "Mn 3d": 42, "the rest": 5}, "shares_of_the_lowest_empty_state_percent": {"Mn 3d": 63, "O 2p": 28, "H 1s": 1, "the rest": 8}}, "structure": {"cell": {"a": 14.884, "b": 2.879, "c": 4.603, "beta": 90.9}, "sites": [["Mn", "2a", 0, 0, 0], ["Mn", "4i", 0.3565, 0, 0.5261], ["O", "4i", 0.1125, 0, 0.2205], ["O", "4i", 0.2031, 0, 0.7005], ["O", "4i", 0.4564, 0, 0.2226], ["H", "4i", 0.1801, 0, 0.9006]], "relaxed_in": "r²SCAN+U (U = 1.7 eV on Mn)", "starting_structure": "a calculated one from the Materials Project"}, "ground_state": {"method": "r²SCAN+U", "program": "our DFT code", "energy_above_hull_meV_per_atom": 10, "magnetic_order": "antiferromagnetic"}, "notes_on_the_results": {"notes": ["The remaining notes are on the crystal's structure and ground state.", "The electrons with a U may settle in several states, and this is the lowest that a search found in this cell."]}, "run_times": {"this_property": ["Our DFT code, r²SCAN+U single point with density of states (22 atoms, 100 k-points, 1,152-point k-mesh for the density of states, spin-polarised): 6.8 min on 16 vCPUs (Intel Xeon)."]}}